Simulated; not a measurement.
{"material": "amorphous GeSiO₄ on GaN", "family": "amorphous insulators on GaN and silicon carbide", "design": {"channel": "GaN", "host": "Ge", "guest": "Si", "share": 0.5, "nitrogen": 0}, "what": "one cell of amorphous GeSiO₄", "formula": "Ge19O76Si19", "method": "Quenched from the melt with the learned potential PET-MAD, which also gave the vibrations, and relaxed with its cell in r²SCAN (our DFT code). The gap with vibrations is from one snapshot, so its difference from the gap at rest is noisy. A gap is at Γ. It passes over one filled level for every 20 anions, and up to as many empty ones that are spread over fewer than ten atoms. The optical permittivity is from r²SCAN in VASP.", "check_against_measurements": {"summary": "Barriers for holes were compared with 18 photoemission values from three groups, mostly of simple oxides on GaN. A change of insulator within one group's values was 0.63 eV off, against 1.03 eV for predicting no change, but among the metal oxides alone it was hardly better than predicting no change. Barriers for electrons failed the same check (1.6 eV off, no better than no change), and oxynitrides, the interface's own dipole and the other properties are unchecked.", "properties": {"barrier for holes": {"bar": "missed, with an error in a change of 0.63 eV, where 0.5 was allowed and predicting no change gives 1.03", "least_change_taken_as_resolved": "0.65 eV"}}, "failed": {"barrier for electrons": "an error in a change of 1.63 eV, against a bar of 0.50 and 1.60 for predicting no change"}}, "known_limit": "Against 12 measured cases on GaN and SiC, ten of this method's conduction edges were within about 0.8 eV, as often high as low. MgO's was about 3 eV too low, and that of an oxide of Al and Ti 1.5 eV too high. So a change in the barrier for electrons between insulators was no better than predicting none.", "caveats": ["By our own rule, a cell is partly crystallised if its cations' strongest Bragg peak is over half a perfect crystal's. Glassy ones have 0.15 to 0.4 of it, and some lie between.", "The hybrid's gaps of these glasses can miss those of real films by about 2 eV either way. Silica's is 9.9 eV against a measured 8.9 (Afanas'ev and Stesmans, 2000), and MgO's barriers on GaN are 2.3 eV for holes and 0.1 for electrons, against a measured 1.2 and 2.8 (Supardan and colleagues, 2019)."], "quench_ps": 14.4, "partly_crystallised": false, "density_g_cm3": 3.265, "optical_permittivity_zz": 2.518, "gap_ev": {"r2scan": 4.463, "hse06": 5.707, "dielectric_dependent_pbe0": 8.082, "dielectric_dependent_pbe0_with_vibrations": 7.56}, "cations": {"Ge": {"anions_around": 4.053, "median_bond_angstrom": 1.742}, "Si": {"anions_around": 4.0, "median_bond_angstrom": 1.623}}, "largest_force_left_ev_angstrom": 0.029, "structure_from_learned_potential": {"lattice_angstrom": [[11.747, 0.0, 0.0], [0.0, 11.747, 0.0], [0.0, 0.0, 11.747]], "sites_fractional": [["Si", 0.7732, 0.2554, 0.3724], ["Ge", 0.4065, 0.8323, 0.0913], ["Ge", 0.2474, 0.1735, 0.9153], ["Ge", 0.0781, 0.5854, 0.3856], ["Si", 0.8241, 0.1349, 0.7424], ["O", 0.1004, 0.2034, 0.9284], ["O", 0.727, 0.1253, 0.3859], ["O", 0.4376, 0.3621, 0.0269], ["Si", 0.9146, 0.8803, 0.7313], ["O", 0.4763, 0.9533, 0.0423], ["O", 0.6961, 0.3247, 0.2793], ["O", 0.1886, 0.2783, 0.5713], ["Ge", 0.4344, 0.1524, 0.2925], ["O", 0.8927, 0.2012, 0.8562], ["O", 0.3643, 0.2765, 0.2514], ["O", 0.2886, 0.3022, 0.8467], ["O", 0.4876, 0.7223, 0.7938], ["O", 0.4155, 0.8225, 0.2384], ["O", 0.3763, 0.6209, 0.457], ["Ge", 0.5888, 0.0237, 0.1077], ["O", 0.889, 0.9691, 0.2527], ["Si", 0.7243, 0.8, 0.5715], ["Ge", 0.6733, 0.475, 0.0343], ["Ge", 0.5908, 0.0557, 0.8532], ["O", 0.2972, 0.1702, 0.0546], ["O", 0.9137, 0.4599, 0.6276], ["O", 0.6031, 0.549, 0.9274], ["O", 0.991, 0.9949, 0.0359], ["O", 0.0396, 0.5474, 0.0149], ["Ge", 0.1454, 0.5249, 0.1167], ["O", 0.0376, 0.8383, 0.6825], ["Si", 0.983, 0.4926, 0.7419], ["Si", 0.0322, 0.2442, 0.8184], ["O", 0.7944, 0.7468, 0.2862], ["O", 0.0554, 0.1285, 0.4775], ["O", 0.5316, 0.4694, 0.3743], ["O", 0.5955, 0.8049, 0.619], ["Si", 0.6428, 0.4537, 0.2925], ["O", 0.7515, 0.9081, 0.4872], ["Si", 0.2826, 0.7209, 0.4792], ["O", 0.6915, 0.4419, 0.6856], ["Si", 0.9483, 0.8677, 0.9989], ["O", 0.8975, 0.525, 0.8467], ["Si", 0.5605, 0.3988, 0.6695], ["Si", 0.1343, 0.1505, 0.592], ["O", 0.2011, 0.7428, 0.8448], ["O", 0.4574, 0.1055, 0.8259], ["O", 0.0557, 0.169, 0.7071], ["O", 0.0462, 0.7781, 0.032], ["Si", 0.0388, 0.1991, 0.3587], ["Si", 0.4121, 0.9078, 0.3473], ["O", 0.6608, 0.9255, 0.1924], ["O", 0.2091, 0.3929, 0.102], ["O", 0.8444, 0.163, 0.1098], ["O", 0.3279, 0.4026, 0.4467], ["O", 0.9347, 0.3596, 0.006], ["Ge", 0.3446, 0.0477, 0.7139], ["O", 0.8412, 0.2296, 0.6459], ["O", 0.3522, 0.0293, 0.311], ["O", 0.5109, 0.3716, 0.7931], ["O", 0.603, 0.4863, 0.1635], ["O", 0.7, 0.3304, 0.9887], ["O", 0.8085, 0.538, 0.0512], ["O", 0.4081, 0.9118, 0.6954], ["O", 0.7425, 0.6857, 0.4976], ["O", 0.0586, 0.1276, 0.24], ["O", 0.0442, 0.3767, 0.7883], ["O", 0.3679, 0.5393, 0.8823], ["Ge", 0.7949, 0.865, 0.2021], ["Si", 0.1961, 0.3652, 0.4649], ["Ge", 0.6541, 0.0124, 0.4507], ["O", 0.1224, 0.4817, 0.4828], ["O", 0.4818, 0.4835, 0.5946], ["O", 0.2181, 0.0459, 0.6164], ["O", 0.7602, 0.3477, 0.474], ["O", 0.5948, 0.0649, 0.5759], ["O", 0.1712, 0.7004, 0.3979], ["Ge", 0.1845, 0.7493, 0.9919], ["Si", 0.8071, 0.6485, 0.3813], ["Ge", 0.399, 0.393, 0.8849], ["Si", 0.4303, 0.4943, 0.4661], ["O", 0.5774, 0.2828, 0.5998], ["O", 0.4949, 0.1913, 0.4207], ["O", 0.1357, 0.2984, 0.3582], ["O", 0.469, 0.7089, 0.0381], ["O", 0.8163, 0.8037, 0.6743], ["O", 0.9393, 0.6266, 0.4128], ["O", 0.6956, 0.1344, 0.7813], ["O", 0.3413, 0.8414, 0.4445], ["O", 0.6576, 0.0781, 0.9879], ["O", 0.5433, 0.1355, 0.1924], ["Ge", 0.8287, 0.2574, 0.9985], ["Ge", 0.4809, 0.634, 0.9111], ["Ge", 0.951, 0.0676, 0.159], ["Si", 0.51, 0.1732, 0.5565], ["O", 0.2415, 0.7243, 0.6111], ["O", 0.3942, 0.1573, 0.6223], ["O", 0.9184, 0.863, 0.8666], ["O", 0.9089, 0.2468, 0.3465], ["O", 0.7444, 0.5371, 0.3327], ["O", 0.235, 0.637, 0.0782], ["O", 0.8811, 0.0145, 0.7114], ["Ge", 0.7983, 0.3692, 0.6128], ["Ge", 0.3281, 0.3049, 0.1119], ["O", 0.5406, 0.9414, 0.3853], ["O", 0.079, 0.5318, 0.2476], ["Ge", 0.1346, 0.7279, 0.7127], ["O", 0.8338, 0.8288, 0.0643], ["Si", 0.5211, 0.8408, 0.731], ["Si", 0.9186, 0.4956, 0.9802], ["O", 0.2495, 0.0528, 0.833], ["O", 0.0678, 0.5949, 0.7131], ["O", 0.2704, 0.8596, 0.0396], ["O", 0.6057, 0.9128, 0.8144]]}, "structure_after_r2scan": {"lattice_angstrom": [[11.705, 0.178, -0.022], [0.178, 11.391, -0.017], [-0.022, -0.017, 11.941]], "sites_fractional": [["Si", 0.7762, 0.2614, 0.3864], ["Ge", 0.3986, 0.8315, 0.0966], ["Ge", 0.2487, 0.1616, 0.9107], ["Ge", 0.0886, 0.5948, 0.3834], ["Si", 0.8193, 0.1449, 0.7416], ["O", 0.0998, 0.1915, 0.9254], ["O", 0.7311, 0.131, 0.4125], ["O", 0.4303, 0.3609, 0.0142], ["Si", 0.911, 0.8878, 0.7417], ["O", 0.4586, 0.9579, 0.0452], ["O", 0.6886, 0.3228, 0.2965], ["O", 0.1811, 0.2807, 0.5722], ["Ge", 0.4403, 0.1543, 0.2863], ["O", 0.8929, 0.2002, 0.8564], ["O", 0.3688, 0.2806, 0.2384], ["O", 0.2819, 0.2948, 0.8414], ["O", 0.4985, 0.7176, 0.788], ["O", 0.4234, 0.8125, 0.2393], ["O", 0.3562, 0.6233, 0.452], ["Ge", 0.5819, 0.0194, 0.0985], ["O", 0.8714, 0.974, 0.2486], ["Si", 0.7408, 0.7897, 0.5748], ["Ge", 0.6596, 0.468, 0.0371], ["Ge", 0.5914, 0.0574, 0.8468], ["O", 0.3013, 0.1599, 0.0472], ["O", 0.9058, 0.4906, 0.6568], ["O", 0.5907, 0.5378, 0.927], ["O", 0.0072, 0.9739, 0.0518], ["O", 0.0061, 0.5549, 0.0921], ["Ge", 0.1478, 0.5216, 0.1248], ["O", 0.0427, 0.8495, 0.7141], ["Si", 0.989, 0.508, 0.7641], ["Si", 0.0326, 0.2403, 0.8181], ["O", 0.7829, 0.7587, 0.2984], ["O", 0.0537, 0.1247, 0.4796], ["O", 0.5203, 0.4743, 0.3741], ["O", 0.6096, 0.7909, 0.6169], ["Si", 0.6301, 0.4546, 0.293], ["O", 0.7604, 0.904, 0.4959], ["Si", 0.2747, 0.7364, 0.4829], ["O", 0.6798, 0.4559, 0.6809], ["Si", 0.9496, 0.8606, 0.9931], ["O", 0.9227, 0.5515, 0.8776], ["Si", 0.5543, 0.4015, 0.6615], ["Si", 0.133, 0.1487, 0.5915], ["O", 0.2382, 0.7548, 0.8407], ["O", 0.4539, 0.1045, 0.8244], ["O", 0.0563, 0.1659, 0.7063], ["O", 0.0465, 0.7619, 0.9684], ["Si", 0.0377, 0.1941, 0.3607], ["Si", 0.4209, 0.9051, 0.3439], ["O", 0.6541, 0.9014, 0.1606], ["O", 0.1951, 0.3791, 0.0951], ["O", 0.8516, 0.156, 0.1008], ["O", 0.3234, 0.3963, 0.4464], ["O", 0.9343, 0.3642, 0.0086], ["Ge", 0.3492, 0.0477, 0.709], ["O", 0.841, 0.2485, 0.6555], ["O", 0.3601, 0.0282, 0.2993], ["O", 0.5061, 0.3601, 0.78], ["O", 0.5879, 0.4743, 0.1639], ["O", 0.6988, 0.3232, 0.9889], ["O", 0.7881, 0.5404, 0.0565], ["O", 0.4199, 0.9108, 0.6842], ["O", 0.7725, 0.6737, 0.5012], ["O", 0.061, 0.1157, 0.2469], ["O", 0.0405, 0.3778, 0.7952], ["O", 0.3631, 0.5371, 0.8604], ["Ge", 0.7925, 0.859, 0.1945], ["Si", 0.1908, 0.3661, 0.4655], ["Ge", 0.6578, 0.008, 0.4576], ["O", 0.1182, 0.489, 0.4858], ["O", 0.4692, 0.4888, 0.5916], ["O", 0.2249, 0.044, 0.6114], ["O", 0.785, 0.3677, 0.4783], ["O", 0.5863, 0.0587, 0.5761], ["O", 0.1509, 0.7271, 0.4187], ["Ge", 0.1929, 0.7454, 0.9792], ["Si", 0.8085, 0.6441, 0.3725], ["Ge", 0.3944, 0.3861, 0.8716], ["Si", 0.4183, 0.4957, 0.4644], ["O", 0.5804, 0.2879, 0.5837], ["O", 0.4869, 0.1884, 0.4188], ["O", 0.1307, 0.2976, 0.3607], ["O", 0.4523, 0.7073, 0.0271], ["O", 0.8287, 0.7967, 0.6797], ["O", 0.9424, 0.6054, 0.3643], ["O", 0.6904, 0.1458, 0.7798], ["O", 0.3442, 0.8497, 0.4417], ["O", 0.6502, 0.0745, 0.9822], ["O", 0.5559, 0.1309, 0.1954], ["Ge", 0.834, 0.2573, 0.996], ["Ge", 0.4717, 0.6314, 0.9018], ["Ge", 0.9549, 0.0599, 0.1623], ["Si", 0.5063, 0.1758, 0.5524], ["O", 0.2452, 0.7406, 0.6151], ["O", 0.395, 0.1689, 0.6263], ["O", 0.8892, 0.8931, 0.8754], ["O", 0.907, 0.2429, 0.3429], ["O", 0.7281, 0.5448, 0.3243], ["O", 0.2292, 0.6116, 0.0421], ["O", 0.8746, 0.0213, 0.7018], ["Ge", 0.8011, 0.3931, 0.6193], ["Ge", 0.3255, 0.3006, 0.1008], ["O", 0.5523, 0.9364, 0.3789], ["O", 0.1655, 0.5485, 0.2658], ["Ge", 0.1486, 0.7374, 0.7241], ["O", 0.8569, 0.8032, 0.0743], ["Si", 0.5324, 0.8358, 0.7236], ["Si", 0.9123, 0.5068, 0.0063], ["O", 0.2527, 0.0396, 0.8258], ["O", 0.0851, 0.6001, 0.7321], ["O", 0.2533, 0.8511, 0.0643], ["O", 0.6151, 0.9118, 0.8048]]}, "run_times": ["r²SCAN and HSE06 on the channel's crystal in our DFT code (4 atoms): 11 s on 16 vCPUs (Intel Xeon).", "melt, quench and vibrations of the glass with PET-MAD, 6 runs (114 atoms): 1,034 to 2,218 s each on 4 vCPUs (AMD EPYC, Intel Xeon).", "r²SCAN relaxation of the glass in our DFT code, 6 runs (114 atoms): 96 to 491 s each on 16 vCPUs (AMD EPYC).", "levels of the glass in our DFT code, once with HSE06 and twice with dielectric-dependent PBE0, 6 runs (114 atoms): 272 to 315 s each on 16 vCPUs (AMD EPYC).", "melt and quench of the insulator on the channel with PET-MAD, 10 runs (297 atoms): 631 to 1,706 s each on 16 vCPUs (AMD EPYC, Intel Xeon).", "r²SCAN relaxation of the stack in our DFT code, 10 runs (387 atoms): 325 to 728 s each on 16 vCPUs (AMD EPYC, Intel Xeon)."]}